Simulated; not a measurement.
{"formula": "CsYSiS4", "space_group": "P2_1", "property": "electric field gradients and quadrupole couplings", "method": {"name": "r²SCAN+rVV10", "program": "dft", "known_error": "In our tests on 74 crystals, 83 quadrupole couplings of various elements lay typically 10% from the measured ones, and within 25% four times in five, though small ones can be far off."}, "notes": ["The gradients are for atoms at rest. Vzz is the tensor's principal value of largest size. A coupling is the size of eQVzz/h, for the isotope's tabulated quadrupole moment Q (Stone, IAEA, INDC(NDS)-0833, 2021). A site's number counts its element's sites in the structure's order.", "The remaining notes are on the crystal's structure and ground state.", "The gap in r²SCAN+rVV10 is typically 20 to 30% too narrow, by our tests."], "caution": "Some of these results are doubtful; see the notes after them.", "values": {"sites": {"Cs": {"Vzz_1e21_V_per_m2": 6.59, "asymmetry": 0.35, "isotope": "133Cs", "quadrupole_coupling_size_MHz": 0.546, "highest_NQR_line_MHz": 0.116}, "Y": {"Vzz_1e21_V_per_m2": 3.81, "asymmetry": 0.98}, "Si": {"Vzz_1e21_V_per_m2": -1.08, "asymmetry": 0.69}, "S1": {"Vzz_1e21_V_per_m2": 8.49, "asymmetry": 0.38, "Vzz_axis": "towards a neighbouring Si", "isotope": "33S", "quadrupole_coupling_size_MHz": 14.2, "highest_NQR_line_MHz": 7.29}, "S2": {"Vzz_1e21_V_per_m2": 10.1, "asymmetry": 0.44, "Vzz_axis": "towards a neighbouring Si", "isotope": "33S", "quadrupole_coupling_size_MHz": 16.9, "highest_NQR_line_MHz": 8.71}, "S3": {"Vzz_1e21_V_per_m2": 8.38, "asymmetry": 0.24, "Vzz_axis": "towards a neighbouring Si", "isotope": "33S", "quadrupole_coupling_size_MHz": 14.1, "highest_NQR_line_MHz": 7.09}, "S4": {"Vzz_1e21_V_per_m2": 8.93, "asymmetry": 0.1, "Vzz_axis": "towards a neighbouring Si", "isotope": "33S", "quadrupole_coupling_size_MHz": 15.0, "highest_NQR_line_MHz": 7.51}}}, "structure": {"cell": {"a": 6.327, "b": 6.669, "c": 9.316, "beta": 109.39}, "sites": [["Cs", "2a", 0.23, 0, 0.4369], ["Y", "2a", 0.2696, 0.9752, 0.9552], ["Si", "2a", 0.2909, 0.5126, 0.1657], ["S", "2a", 0.0789, 0.5658, 0.9394], ["S", "2a", 0.098, 0.507, 0.3106], ["S", "2a", 0.4663, 0.246, 0.7932], ["S", "2a", 0.4895, 0.2483, 0.1895]], "relaxed_in": "r²SCAN+rVV10", "starting_structure": "a calculated one from the Open Quantum Materials Database"}, "ground_state": {"method": "r²SCAN+rVV10", "program": "dft", "energy_above_hull_meV_per_atom": 0, "magnetic_order": "none"}, "notes_on_the_results": {"notes": ["By Löwdin's projections, S1's p orbital along the axis of Vzz holds 1.38 electrons, and the two across it 1.67 each on average; S2's p orbital along the axis of Vzz holds 1.36 electrons, and the two across it 1.67 each on average; S4's p orbital along the axis of Vzz holds 1.38 electrons, and the two across it 1.66 each on average. These counts move charge from anions to cations, so they compare only between sites with like neighbours, and to about 0.03 electron. In our tests such counts followed large changes of a gradient, but not always those of about 10%.", "Where the asymmetry is near 1, Vzz's sign and axis say little."]}, "run_times": {"this_property": ["r²SCAN+rVV10 single point with electric field gradients (14 atoms, 120 k-points): 19 s on 16 vCPUs (Intel Xeon).", "r²SCAN+rVV10 single point (14 atoms, 120 k-points): 19 s on 16 vCPUs (Intel Xeon).", "Together these used 10 vCPU-minutes."]}}